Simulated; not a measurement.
{"formula": "Tb(OH)3", "space_group": "P6_3/m", "property": "refractive index and optical absorption", "method": {"name": "r²SCAN by independent particles, moved to HSE06's gap, without excitons, local fields, phonons or spin–orbit coupling", "program": "our DFT code"}, "notes": ["The 4f electrons of Tb are held in the core, so every transition from or to them is missing, and the real crystal can absorb light below these onsets.", "The remaining notes are on the crystal's structure and ground state.", "Tb is calculated as trivalent, with its 4f electrons held in the core, so their moment and levels are left out. Its PAW file is pslibrary's, regenerated with an added f projector that was set by agreement with VASP.", "Tb's filled 4f level can really lie above the anions' bands, and narrow the gap greatly.", "The gap in r²SCAN is usually too narrow, unless a real 4f level lies inside it."], "structure": {"cell": {"a": 6.28, "c": 3.556}, "sites": [["Tb", "2c", "1/3", "2/3", 0.25], ["O", "6h", 0.3951, 0.0834, 0.25], ["H", "6h", 0.2761, 0.1373, 0.25]], "relaxed_in": "r²SCAN", "starting_structure": "a measured one from the Crystallography Open Database"}, "values": {"refractive_index_at_long_wavelengths": 1.74, "electronic_permittivity": 3.02, "refractive_index_at_589_nm": 1.76, "refractive_index_at_589_nm_by_polarisation": {"across c": 1.75, "along c": 1.77}, "birefringence_at_long_wavelengths": 0.021, "birefringence_at_589_nm": 0.024, "abbe_number": 61, "onset_of_direct_absorption_at_1_per_μm_eV": 5.54, "onset_above_band_gap_eV": 0.06, "onset_of_direct_absorption_at_10_per_μm_eV": 6.59, "direct_absorption_at_589_nm_per_μm": 0, "efficiency_of_an_ideal_solar_cell_0.5_μm_thick_by_direct_absorption_percent": 0.0}, "ground_state": {"method": "r²SCAN", "program": "our DFT code", "energy_above_hull_meV_per_atom": 0, "magnetic_order_without_4f_moments": "none"}, "notes_on_the_results": {"notes": ["Every transition is moved up by 1.14 eV, which makes the least direct gap 5.49 eV, as in HSE06. That is also its band gap.", "The transition across r²SCAN's least direct gap, at Γ, is allowed: its Kane energy 2|p|²/m is 1.64 eV, as a mean over polarisations (0.00 across c and 4.9 along c).", "Some polarisation reaches 1 per μm at 5.49 eV, and at 6.22 eV all of them do, a spread of 0.73 eV. By axis, it is first reached at 6.22 eV across c and 5.49 eV along c.", "Up to 12 eV, the mean ε₂, smoothed, has peaks of 0.62 at 6.7 eV and 5.4 at 11.5 eV.", "The onsets share the error of HSE06's gap. In our tests on crystals other than halides to which it gave 4 to 6 eV, HSE06 missed 14 measured band gaps by 0.4 eV on average, nearly always too narrow, and 28 edges of absorption by as much, either way.", "The remaining notes are on the crystal's structure and ground state.", "Only estimates put some other structures of this formula higher, so one may still be lower. They rest partly on stored DFT results in VASP's r²SCAN, shifted by a fit to the scale of our DFT code's r²SCAN, and partly on a structure that a learned potential relaxed, and DFT didn't."], "on_the_method": {"known_error": "We have no test with 4f electrons held in the core, and in our tests on 54 other crystals with direct gaps over 1.2 eV, it missed the refractive index measured below the gap by 3% on average."}}, "run_times": {"this_property": ["Our DFT code, HSE06 single point with band energies (14 atoms, 54 k-points, bands at 1 k-point): 13 s on 16 vCPUs (AMD EPYC).", "Our DFT code, r²SCAN single point with independent-particle optics, 2 runs (14 atoms, 200 k-points): 8 s (1 k-point for the optics, 31 empty bands) and 4.1 min (42 empty bands) on 4 vCPUs (AMD EPYC).", "Together these used 20 vCPU-minutes."]}}